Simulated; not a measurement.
{"material": "amorphous SiO₂/largely crystalline HfO₂ with an oxide layer of 75% Ta and 25% Sc", "family": "dipole layers between amorphous silica and largely crystalline hafnia", "design": {"dopant": "Sc", "codopant": "Ta", "share": 75}, "added_cations_1e14_per_cm2": {"Sc": 1.81, "Ta": 5.44}, "method": "Learned potentials made this structure. NEP89 quenched the two films, and PET-MAD relaxed them, and then, with every mass set to 25 u, melted the middle of the stack at 5000 K, held it at 3200 K for 4.5 ps, cooled it to 1400 K in 9 ps and then to 100 K, and relaxed it. r²SCAN at 500 eV (PAW, Γ point, dipole correction) then relaxed it for up to 12 steps, towards 0.12 eV/Å. Atoms tagged 0 stayed where the potentials put them, and those tagged 2 moved as one body. The undoped stacks' and crystalline oxides' values were calculated beforehand in the DFT code, with the same PAW files. A threshold shift is the vacuum step of a blank, which is the same stack with a layer of HfO₂, less this stack's.", "check_against_measurements": "This method missed its check: for six elements, differences between mean shifts were 0.32 V off, where 0.25 was allowed and predicting no change gives 0.44. That supports a large change's direction, and not its size. The other quantities are unchecked. Measured with Sc alone, in other stacks: −0.05 V for a whole film of its oxide, with fixed charge taken out (Adachi et al., ECS Transactions 11(4), 157, 2007).", "limits": "There is no silicon channel, gate metal or fixed charge, and the layer was put at the interface by hand. The potentials have no explicit long-range electrostatics. PET-MAD's energies favour large dipoles more than r²SCAN's do, so it probably exaggerates differences between layers. The slab's free faces can set its gap. The melt's height is fixed by an assumed volume for each oxide, which the added thickness mostly repeats.", "note": "This is one small glass. Its step scatters from glass to glass by 0.6 to 1.2 V, depending on the layer, so only the mean of many is a prediction. A state's shares are as the DFT code divides it among the atoms, and another division would give other shares.", "zero_of_the_shifts": "The blank only adds HfO₂ to HfO₂, which should shift nothing, yet its vacuum step lies 0.26 ± 0.05 V from that of the stack with no layer, for an unknown cause. So the zero of these shifts is unsure by about that much, and those from the blank were mostly more negative than the measured ones. This layer's mean shift is negative from the blank and positive from the stack with no layer, so the calculation doesn't show which way it moves a threshold.", "threshold_shift_of_all_cells_V": {"mean": -0.075, "standard_error": 0.071, "cells": 124, "mean_from_the_stack_with_no_layer": 0.193}, "r2SCAN": {"vacuum_step_hafnia_less_silica_eV": -0.67, "slab_gap_eV": 3.891, "highest_filled_state_shares": {"O": 0.94, "Si": 0.0, "Hf": 0.04, "Ta": 0.02, "Sc": 0.0}, "lowest_empty_state_shares": {"O": 0.34, "Si": 0.0, "Hf": 0.09, "Ta": 0.57, "Sc": 0.01}, "threshold_shift_V": -0.62, "largest_force_left_eV_per_angstrom": 0.111, "dopants": {"Sc": {"effective_coordination_number": 4.59, "oxygen_bond_angstrom": 2.063, "share_of_its_oxygens_on_Si": 0.4, "share_of_its_oxygens_on_Hf": 0.3}, "Ta": {"effective_coordination_number": 4.92, "oxygen_bond_angstrom": 1.934, "share_of_its_oxygens_on_Si": 0.33, "share_of_its_oxygens_on_Hf": 0.44}}, "Si_O_Si_bridges": 43, "oxygens_on_one_Si": 10, "O_O_bonds": 0}, "structure_from_the_learned_potentials": {"cell_angstrom": [10.5, 10.5, 29.0], "elements": "O O O Si O Si Si Si Si O O O Si O O Si O O Si O Si O O Si O Si O Si O Si O O O O O Si O O Si O Si O O O O O O Si O O O O O O O Si O Si Si Si Si O Si O O O O O Si O O O O Hf O Hf Hf O O O O O O O O O Hf Hf O O O Hf O Hf O O O O Hf O Hf O O O Hf O Hf Hf O O O O Hf Hf Hf O Hf Hf O Hf O O O Hf Hf Hf O O O Hf O Hf O O O O O O O O Hf O O O O O Ta O Ta Ta O O O O O O O Sc Ta Ta O O O O O O O O Sc Ta", "tags": "10100111100101111100001100001000111111010101001000010001111010110101010022122122122221112121112222212211211121221221111211112212122111212111122211111111111111111111111111", "positions_angstrom": [[3.097, 5.5, 9.795], [8.64, 5.703, 7.3], [2.179, 9.818, 8.923], [5.654, 4.928, 6.491], [6.681, 10.021, 8.6], [5.962, 0.95, 8.851], [1.63, 4.255, 15.213], [1.197, 7.931, 11.819], [1.766, 4.885, 9.026], [6.353, 4.644, 7.937], [8.553, 8.902, 7.182], [2.797, 3.282, 15.79], [1.719, 0.686, 8.281], [7.801, 1.049, 12.027], [7.932, 6.246, 11.56], [7.902, 10.112, 11.287], [4.515, 0.908, 9.597], [10.429, 1.261, 14.285], [2.967, 1.622, 5.712], [2.766, 3.223, 5.401], [8.082, 9.222, 8.68], [2.188, 3.916, 7.77], [8.161, 7.823, 9.544], [1.33, 2.486, 10.734], [8.873, 7.211, 5.153], [7.969, 4.474, 8.147], [9.904, 9.843, 5.141], [2.728, 4.519, 6.355], [8.272, 7.476, 17.374], [0.227, 0.651, 5.682], [0.451, 7.987, 6.523], [4.494, 1.259, 5.219], [4.065, 4.66, 12.468], [8.742, 10.213, 9.861], [8.465, 4.493, 9.668], [2.904, 8.416, 9.085], [1.169, 1.61, 9.427], [6.335, 9.614, 11.11], [8.563, 2.838, 5.759], [0.299, 2.062, 11.853], [8.208, 5.837, 5.73], [6.812, 1.925, 9.834], [2.876, 1.287, 7.306], [5.234, 1.865, 12.012], [8.455, 3.114, 7.373], [5.592, 3.574, 5.625], [1.962, 6.654, 12.571], [9.53, 8.482, 5.969], [0.432, 0.506, 7.298], [6.58, 5.996, 5.682], [1.726, 0.815, 5.02], [2.235, 7.876, 10.491], [4.114, 5.325, 6.616], [0.811, 6.047, 8.309], [7.326, 1.817, 5.344], [8.737, 7.555, 11.073], [10.338, 7.351, 11.15], [4.06, 1.081, 11.143], [4.894, 8.911, 11.031], [1.43, 6.865, 7.057], [6.763, 2.176, 11.444], [1.761, 5.754, 5.906], [8.317, 4.695, 11.285], [1.115, 4.018, 10.22], [8.563, 4.352, 5.074], [4.757, 7.481, 11.807], [5.712, 1.647, 7.458], [4.469, 8.546, 9.486], [5.797, 2.002, 5.887], [8.508, 8.837, 12.067], [2.737, 7.598, 7.687], [9.898, 2.016, 5.378], [8.206, 3.017, 22.166], [9.68, 10.016, 23.551], [0.722, 9.805, 18.45], [9.681, 3.016, 23.551], [1.842, 8.266, 22.448], [6.877, 8.019, 20.379], [0.476, 4.764, 23.919], [2.955, 6.516, 22.163], [0.841, 7.15, 17.734], [5.676, 6.518, 21.969], [8.534, 1.268, 23.98], [3.283, 4.766, 23.977], [8.204, 6.519, 22.167], [4.369, 4.488, 20.093], [5.083, 2.639, 19.98], [10.032, 8.747, 17.126], [0.475, 8.267, 23.922], [2.701, 1.183, 13.748], [5.675, 10.016, 21.97], [2.764, 10.01, 19.281], [3.185, 9.342, 14.939], [5.0, 6.32, 19.998], [0.429, 3.016, 21.963], [5.724, 1.266, 23.926], [2.958, 3.016, 22.163], [8.535, 8.268, 23.98], [4.429, 3.015, 23.553], [8.207, 9.975, 19.363], [7.093, 1.268, 22.455], [3.282, 1.267, 23.976], [6.21, 6.425, 18.374], [3.129, 8.668, 17.442], [7.094, 4.767, 22.453], [0.088, 3.697, 15.402], [8.137, 6.621, 19.434], [10.11, 10.248, 20.023], [0.426, 10.015, 21.964], [6.966, 5.168, 20.366], [0.427, 6.517, 21.964], [8.536, 4.769, 23.979], [0.882, 6.632, 19.74], [7.091, 8.268, 22.456], [1.845, 4.765, 22.448], [5.045, 0.778, 15.424], [10.319, 1.826, 16.469], [4.339, 2.246, 16.568], [9.165, 0.181, 17.021], [4.426, 10.016, 23.554], [4.224, 0.837, 19.991], [8.258, 2.572, 16.863], [1.408, 0.693, 16.143], [5.989, 9.837, 19.833], [1.843, 1.267, 22.447], [9.68, 6.517, 23.551], [0.661, 2.903, 17.937], [5.724, 4.766, 23.924], [1.532, 0.928, 20.294], [4.427, 6.515, 23.554], [5.679, 3.016, 21.969], [7.732, 1.134, 18.244], [4.53, 6.482, 16.441], [9.71, 7.885, 19.818], [3.282, 8.266, 23.975], [1.164, 9.237, 12.718], [0.475, 1.267, 23.919], [5.613, 2.727, 18.023], [1.51, 4.736, 20.358], [9.656, 5.199, 19.411], [0.089, 3.387, 19.713], [2.954, 10.017, 22.164], [8.204, 10.017, 22.167], [5.723, 8.266, 23.928], [1.911, 5.737, 15.718], [5.281, 3.221, 14.984], [4.456, 9.735, 16.255], [7.093, 3.71, 11.737], [2.774, 6.836, 17.105], [6.487, 6.922, 16.55], [3.869, 10.046, 11.639], [3.582, 0.566, 17.512], [5.965, 8.584, 15.82], [4.402, 8.62, 19.726], [3.053, 6.287, 18.833], [1.664, 3.879, 13.602], [6.757, 1.413, 20.232], [3.671, 2.92, 13.595], [1.521, 10.35, 14.444], [3.462, 6.093, 11.586], [9.401, 1.679, 19.615], [1.82, 8.351, 20.36], [9.627, 4.366, 12.136], [0.333, 8.926, 15.404], [7.147, 5.572, 15.521], [2.871, 2.186, 11.27], [6.121, 10.381, 17.89], [8.422, 2.996, 14.005], [7.219, 3.572, 15.412], [10.191, 3.003, 13.447]]}, "structure_after_r2SCAN": {"cell_angstrom": [10.5, 10.5, 29.0], "elements": "O O O Si O Si Si Si Si O O O Si O O Si O O Si O Si O O Si O Si O Si O Si O O O O O Si O O Si O Si O O O O O O Si O O O O O O O Si O Si Si Si Si O Si O O O O O Si O O O O Hf O Hf Hf O O O O O O O O O Hf Hf O O O Hf O Hf O O O O Hf O Hf O O O Hf O Hf Hf O O O O Hf Hf Hf O Hf Hf O Hf O O O Hf Hf Hf O O O Hf O Hf O O O O O O O O Hf O O O O O Ta O Ta Ta O O O O O O O Sc Ta Ta O O O O O O O O Sc Ta", "tags": "10100111100101111100001100001000111111010101001000010001111010110101010022122122122221112121112222212211211121221221111211112212122111212111122211111111111111111111111111", "positions_angstrom": [[3.098, 5.471, 9.786], [8.64, 5.703, 7.3], [2.173, 9.813, 8.918], [5.654, 4.928, 6.491], [6.681, 10.021, 8.6], [5.942, 0.94, 8.849], [1.494, 4.058, 15.132], [1.184, 7.864, 11.771], [1.758, 4.873, 9.032], [6.353, 4.644, 7.937], [8.553, 8.902, 7.182], [2.688, 3.166, 15.754], [1.719, 0.686, 8.281], [7.782, 1.013, 12.004], [7.933, 6.207, 11.559], [7.897, 10.072, 11.279], [4.489, 0.888, 9.585], [10.43, 1.043, 14.226], [2.967, 1.622, 5.712], [2.766, 3.223, 5.401], [8.082, 9.222, 8.68], [2.188, 3.916, 7.77], [8.139, 7.812, 9.533], [1.298, 2.462, 10.743], [8.873, 7.211, 5.153], [7.969, 4.474, 8.147], [9.904, 9.843, 5.141], [2.728, 4.519, 6.355], [8.22, 7.014, 17.265], [0.227, 0.651, 5.682], [0.451, 7.987, 6.523], [4.494, 1.259, 5.219], [4.026, 4.613, 12.467], [8.75, 10.193, 9.858], [8.457, 4.471, 9.672], [2.906, 8.413, 9.08], [1.181, 1.63, 9.404], [6.332, 9.578, 11.1], [8.563, 2.838, 5.759], [0.222, 1.964, 11.781], [8.208, 5.837, 5.73], [6.792, 1.91, 9.826], [2.876, 1.287, 7.306], [5.212, 1.814, 11.986], [8.455, 3.114, 7.373], [5.592, 3.574, 5.625], [1.934, 6.589, 12.527], [9.53, 8.482, 5.969], [0.432, 0.506, 7.298], [6.58, 5.996, 5.682], [1.726, 0.815, 5.02], [2.23, 7.843, 10.46], [4.114, 5.325, 6.616], [0.811, 6.047, 8.309], [7.326, 1.817, 5.344], [8.726, 7.514, 11.053], [10.324, 7.302, 11.097], [4.035, 1.034, 11.134], [4.895, 8.869, 11.026], [1.43, 6.865, 7.057], [6.738, 2.14, 11.436], [1.761, 5.754, 5.906], [8.286, 4.645, 11.297], [1.113, 4.004, 10.235], [8.563, 4.352, 5.074], [4.763, 7.437, 11.786], [5.712, 1.647, 7.458], [4.47, 8.534, 9.472], [5.797, 2.002, 5.887], [8.503, 8.795, 12.05], [2.737, 7.598, 7.687], [9.898, 2.016, 5.378], [8.118, 2.477, 22.06], [9.591, 9.476, 23.444], [0.666, 9.325, 18.31], [9.593, 2.476, 23.444], [1.754, 7.726, 22.341], [6.802, 7.501, 20.272], [0.387, 4.224, 23.812], [2.867, 5.976, 22.056], [0.781, 6.72, 17.646], [5.588, 5.978, 21.863], [8.446, 0.727, 23.873], [3.195, 4.226, 23.871], [8.116, 5.979, 22.06], [4.276, 3.969, 20.025], [5.003, 2.131, 19.845], [10.018, 8.309, 16.97], [0.386, 7.726, 23.815], [2.785, 1.039, 13.831], [5.587, 9.476, 21.863], [2.712, 9.514, 19.182], [3.221, 9.118, 14.894], [4.933, 5.776, 19.885], [0.341, 2.475, 21.856], [5.635, 0.726, 23.82], [2.869, 2.476, 22.056], [8.447, 7.728, 23.873], [4.341, 2.475, 23.446], [8.171, 9.426, 19.208], [7.004, 0.727, 22.348], [3.194, 0.727, 23.87], [6.147, 5.93, 18.25], [3.138, 8.234, 17.328], [7.006, 4.227, 22.346], [-0.025, 3.467, 15.372], [8.069, 6.131, 19.305], [10.069, 9.667, 19.92], [0.338, 9.475, 21.857], [6.882, 4.654, 20.233], [0.339, 5.976, 21.858], [8.448, 4.229, 23.872], [0.816, 6.118, 19.62], [7.002, 7.727, 22.35], [1.756, 4.224, 22.341], [5.156, 0.416, 15.47], [10.226, 1.493, 16.358], [4.069, 1.831, 16.43], [9.152, -0.235, 16.875], [4.338, 9.476, 23.447], [4.162, 0.326, 19.912], [8.18, 2.141, 16.852], [1.444, 0.503, 16.101], [5.92, 9.31, 19.746], [1.755, 0.726, 22.34], [9.592, 5.976, 23.444], [0.579, 2.503, 17.856], [5.636, 4.225, 23.817], [1.457, 0.379, 20.198], [4.339, 5.975, 23.447], [5.59, 2.475, 21.862], [7.734, 0.606, 18.155], [4.469, 6.041, 16.32], [9.64, 7.379, 19.748], [3.194, 7.726, 23.869], [1.169, 9.175, 12.656], [0.386, 0.727, 23.812], [5.353, 2.298, 17.855], [1.422, 4.21, 20.249], [9.58, 4.713, 19.291], [-0.018, 2.896, 19.63], [2.866, 9.476, 22.057], [8.115, 9.477, 22.06], [5.634, 7.726, 23.822], [1.771, 5.575, 15.517], [5.112, 2.854, 14.905], [4.573, 9.368, 16.25], [7.031, 3.684, 11.718], [2.74, 6.434, 16.998], [6.439, 6.457, 16.436], [3.862, 9.999, 11.623], [3.539, 0.117, 17.439], [5.97, 8.118, 15.672], [4.327, 8.13, 19.633], [2.985, 5.809, 18.721], [1.543, 3.673, 13.531], [6.687, 0.896, 20.082], [3.591, 2.838, 13.56], [1.627, 10.111, 14.44], [3.456, 6.049, 11.581], [9.354, 1.135, 19.497], [1.715, 7.856, 20.249], [9.538, 4.239, 12.19], [0.418, 8.665, 15.331], [7.074, 5.084, 15.431], [2.828, 2.116, 11.307], [6.049, 9.814, 17.789], [8.317, 2.689, 14.011], [7.045, 3.086, 15.427], [10.084, 2.784, 13.432]]}, "run_times": ["melt and quench of 2 cells with the learned potential PET-MAD, 64 runs (170 atoms): 2,195 to 5,505 s each on 4 vCPUs (AMD EPYC, Intel Xeon).", "r²SCAN relaxation, 126 runs (170 atoms): 146 to 971 s each on 16 vCPUs (AMD EPYC, Intel Xeon).", "HSE06 single point, 4 runs (170 atoms): 446 to 531 s each on 16 vCPUs (AMD EPYC)."]}